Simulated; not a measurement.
{"formula": "Ba3Pb(SO4)4", "space_group": "Pm", "property": "electric field gradients and quadrupole couplings", "method": {"name": "r²SCAN", "program": "dft", "known_error": "In our tests on 74 crystals, 83 quadrupole couplings of various elements lay typically 10% from the measured ones, and within 25% four times in five, though small ones can be far off."}, "notes": ["The gradients are for atoms at rest. Vzz is the tensor's principal value of largest size. A coupling is the size of eQVzz/h, for the isotope's tabulated quadrupole moment Q (Stone, IAEA, INDC(NDS)-0833, 2021). A site's number counts its element's sites in the structure's order.", "Spin–orbit coupling is left out, which can move the gradients at and beside Pb. In our tests it moved some heavy elements' by next to nothing, and Bi's in Bi₂Se₃ by over half.", "We haven't compared a gradient at Pb with measurement, so the known error doesn't cover it.", "The remaining notes are on the crystal's structure and ground state.", "The gap in r²SCAN is typically 20 to 30% too narrow, by our tests.", "With spin–orbit coupling a gap in r²SCAN is usually too narrow, so it needn't be nearer the real one than the gap without."], "caution": "Some of these results are doubtful; see the notes after them.", "structure": {"cell": {"a": 7.12, "b": 5.447, "c": 8.781, "beta": 90.29}, "sites": [["Ba", "1a", 0, 0, 0], ["Ba", "1a", 0.1798, 0, 0.4975], ["Ba", "1b", 0.4993, 0.5, 0.8649], ["Pb", "1b", 0.6783, 0.5, 0.3672], ["S", "1a", 0.5274, 0, 0.1206], ["S", "1a", 0.6541, 0, 0.6073], ["S", "1b", 0.0288, 0.5, 0.744], ["S", "1b", 0.1503, 0.5, 0.2449], ["O", "1a", 0.4, 0, 0.9864], ["O", "1a", 0.4244, 0, 0.2638], ["O", "1a", 0.7437, 0, 0.7582], ["O", "1a", 0.7905, 0, 0.4813], ["O", "1b", 0.2313, 0.5, 0.0912], ["O", "1b", 0.2968, 0.5, 0.3656], ["O", "1b", 0.8879, 0.5, 0.8672], ["O", "1b", 0.9429, 0.5, 0.5916], ["O", "2c", 0.0285, 0.2799, 0.264], ["O", "2c", 0.1511, 0.2794, 0.762], ["O", "2c", 0.5321, 0.2224, 0.5917], ["O", "2c", 0.6504, 0.2221, 0.1115]], "relaxed_in": "r²SCAN", "starting_structure": "a calculated one from the Materials Project"}, "values": {"sites": {"Ba1": {"Vzz_1e21_V_per_m2": -8.06, "asymmetry": 0.27, "isotope": "137Ba", "quadrupole_coupling_size_MHz": 46.0, "highest_NQR_line_MHz": 23.3}, "Ba2": {"Vzz_1e21_V_per_m2": 7.26, "asymmetry": 0.91, "isotope": "137Ba", "quadrupole_coupling_size_MHz": 41.4, "highest_NQR_line_MHz": 23.4}, "Ba3": {"Vzz_1e21_V_per_m2": 6.27, "asymmetry": 0.43, "isotope": "137Ba", "quadrupole_coupling_size_MHz": 35.8, "highest_NQR_line_MHz": 18.4}, "Pb": {"Vzz_1e21_V_per_m2": -8.57, "asymmetry": 0.13}, "S1": {"Vzz_1e21_V_per_m2": -1.14, "asymmetry": 0.52, "isotope": "33S", "quadrupole_coupling_size_MHz": 1.91, "highest_NQR_line_MHz": 0.999}, "S2": {"Vzz_1e21_V_per_m2": -1.09, "asymmetry": 0.67, "isotope": "33S", "quadrupole_coupling_size_MHz": 1.83, "highest_NQR_line_MHz": 0.981}, "S3": {"Vzz_1e21_V_per_m2": -0.75, "asymmetry": 0.91, "isotope": "33S", "quadrupole_coupling_size_MHz": 1.27, "highest_NQR_line_MHz": 0.715}, "S4": {"Vzz_1e21_V_per_m2": -0.52, "asymmetry": 0.95, "isotope": "33S", "quadrupole_coupling_size_MHz": 0.866, "highest_NQR_line_MHz": 0.493}, "O1": {"Vzz_1e21_V_per_m2": 13.1, "asymmetry": 0.03, "Vzz_axis": "towards a neighbouring S", "isotope": "17O", "quadrupole_coupling_size_MHz": 8.13, "highest_NQR_line_MHz": 2.44}, "O2": {"Vzz_1e21_V_per_m2": 13.0, "asymmetry": 0.04, "Vzz_axis": "towards a neighbouring S", "isotope": "17O", "quadrupole_coupling_size_MHz": 8.02, "highest_NQR_line_MHz": 2.4}, "O3": {"Vzz_1e21_V_per_m2": 13.2, "asymmetry": 0.03, "Vzz_axis": "towards a neighbouring S", "isotope": "17O", "quadrupole_coupling_size_MHz": 8.15, "highest_NQR_line_MHz": 2.45}, "O4": {"Vzz_1e21_V_per_m2": 12.9, "asymmetry": 0.05, "Vzz_axis": "towards a neighbouring S", "isotope": "17O", "quadrupole_coupling_size_MHz": 7.97, "highest_NQR_line_MHz": 2.39}, "O5": {"Vzz_1e21_V_per_m2": 13.1, "asymmetry": 0.02, "Vzz_axis": "towards a neighbouring S", "isotope": "17O", "quadrupole_coupling_size_MHz": 8.1, "highest_NQR_line_MHz": 2.43}, "O6": {"Vzz_1e21_V_per_m2": 13.3, "asymmetry": 0.07, "Vzz_axis": "towards a neighbouring S", "isotope": "17O", "quadrupole_coupling_size_MHz": 8.24, "highest_NQR_line_MHz": 2.47}, "O7": {"Vzz_1e21_V_per_m2": 13.1, "asymmetry": 0.04, "Vzz_axis": "towards a neighbouring S", "isotope": "17O", "quadrupole_coupling_size_MHz": 8.13, "highest_NQR_line_MHz": 2.44}, "O8": {"Vzz_1e21_V_per_m2": 13.4, "asymmetry": 0.02, "Vzz_axis": "towards a neighbouring S", "isotope": "17O", "quadrupole_coupling_size_MHz": 8.31, "highest_NQR_line_MHz": 2.49}, "O9": {"Vzz_1e21_V_per_m2": 12.9, "asymmetry": 0.06, "Vzz_axis": "towards a neighbouring S", "isotope": "17O", "quadrupole_coupling_size_MHz": 7.97, "highest_NQR_line_MHz": 2.39}, "O10": {"Vzz_1e21_V_per_m2": 13.0, "asymmetry": 0.03, "Vzz_axis": "towards a neighbouring S", "isotope": "17O", "quadrupole_coupling_size_MHz": 8.03, "highest_NQR_line_MHz": 2.41}, "O11": {"Vzz_1e21_V_per_m2": 13.0, "asymmetry": 0.11, "Vzz_axis": "towards a neighbouring S", "isotope": "17O", "quadrupole_coupling_size_MHz": 8.03, "highest_NQR_line_MHz": 2.4}, "O12": {"Vzz_1e21_V_per_m2": 12.9, "asymmetry": 0.11, "Vzz_axis": "towards a neighbouring S", "isotope": "17O", "quadrupole_coupling_size_MHz": 8.0, "highest_NQR_line_MHz": 2.4}}}, "ground_state": {"method": "r²SCAN", "program": "dft", "energy_above_hull_meV_per_atom": 3, "magnetic_order": "none"}, "notes_on_the_results": {"notes": ["By Löwdin's projections, O3's p orbital along the axis of Vzz holds 1.44 electrons, and the two across it 1.78 each on average; O6's p orbital along the axis of Vzz holds 1.44 electrons, and the two across it 1.77 each on average; O8's p orbital along the axis of Vzz holds 1.45 electrons, and the two across it 1.78 each on average. These counts move charge from anions to cations, so they compare only between sites with like neighbours, and to about 0.03 electron. In our tests such counts followed large changes of a gradient, but not always those of about 10%.", "Where the asymmetry is near 1, Vzz's sign and axis say little."]}, "run_times": {"this_property": ["r²SCAN single point with electric field gradients (24 atoms, 120 k-points): 9 s on 16 vCPUs (AMD EPYC).", "r²SCAN single point (24 atoms, 120 k-points): 27 s on 16 vCPUs (Intel Xeon).", "Together these used 9.6 vCPU-minutes."]}}